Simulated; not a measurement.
{"formula": "MoPt2Si3", "space_group": "Pmc2_1", "property": "surface energy and work function", "of": {"face": "(0 1 0)", "termination": "Pt, with Si at 1.44 Å beneath it as cut"}, "method": {"name": "r²SCAN on a slab", "program": "dft", "known_error": "In our r²SCAN tests, work functions were 0.2 eV too low on average and up to 0.7 (37 faces of 16 crystals), and five elements' mean surface energies within 21% of measurement; compounds' are untested."}, "notes": ["The surface stress is rough: in our test on one face of a metal, it went from 0.8 to 1.9 N/m with the mesh and the thickness.", "The cut isn't flat, but goes round some atoms.", "The cut breaks 31.3 Pt–Pt (2.80 to 2.93 Å) and 31.3 Pt–Si (2.48 to 2.73 Å) bonds per nm², for the two new faces together.", "The slab is bare and stoichiometric. A learned potential (PET-OMat) chose its cut and starting positions, from which r²SCAN relaxed it. A reconstruction may have been missed, and no other thickness was tried.", "The values leave out spin–orbit coupling."], "values": {"surface_energy_J_per_m2": 2.02, "work_function_eV": 3.73, "tensile_surface_stress_averaged_over_directions_N_per_m": 1.0, "outer_atoms_move_out_from_slab_middle_A": {"Pt": -0.25}}, "structure": {"cell": {"a": 3.486, "b": 9.205, "c": 5.501}, "sites": [["Mo", "2a", 0, 0.1051, 0], ["Pt", "2a", 0, 0.2148, 0.4988], ["Pt", "2b", 0.5, 0.4705, 0.5], ["Si", "2a", 0, 0.3729, 0.1553], ["Si", "2b", 0.5, 0.0649, 0.3277], ["Si", "2b", 0.5, 0.2783, 0.816]], "relaxed_in": "r²SCAN", "starting_structure": "a measured one from the Crystallography Open Database", "slab": {"atoms": 24, "thickness_A": 18.4, "surface_cell": {"a": 3.49, "b": 5.5, "gamma": 90.0}}}, "ground_state": {"method": "r²SCAN", "program": "dft", "energy_above_hull_meV_per_atom": 0, "magnetic_order": "none"}, "run_times": {"this_property": ["The learned potential PET-OMat, first guess at the structure, which DFT may not use (12 atoms): 8 s on 4 vCPUs (Intel Xeon).", "The learned potential PET-OMat, screening and relaxations of candidate slabs, 3 runs (at most 112 atoms): from 41 s (1 face) to 3.1 min (14 faces) on 16 vCPUs (Intel Xeon), summing to 4.7 min.", "r²SCAN relaxation in a fixed cell, 3 runs (cell with vacuum): from 41 s (24 atoms, 44 k-points, 5 steps) to 2.1 min (48 atoms, 28 k-points, 6 steps) on 16 vCPUs (AMD EPYC), summing to 3.7 min.", "r²SCAN single point, 6 runs: from 25 s (12 atoms, 1,152 k-points) to 81 s (48 atoms, 50 k-points, cell with vacuum) on 16 vCPUs (AMD EPYC), summing to 4.5 min.", "Together these used 3.4 vCPU-hours.", "These runs were for 3 cuts of its faces together."]}}